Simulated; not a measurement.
{"formula": "CaO3", "space_group": "Aea2", "property": "vacancy", "of": {"defect": "Ca vacancy", "charge": 0}, "method": {"name": "r²SCAN supercell, relaxed in a fixed cell", "program": "dft", "known_error": "In 25 pure metals the vacancy's energy was 0.3 eV from the measured one on average and up to 1.1 eV off, and five vacancies other than O's in compounds with a gap were 0.2 to 1.1 eV too low; no alloy or metallic compound was checked, and of magnetic compounds only two oxides, whose O vacancies were 0.3 and 0.9 eV too high."}, "notes": ["It is in a supercell of 64 atoms that repeats every 10.0 Å.", "In the compound the chemical potential of Ca is at most its element's, and wherever it is lower, the vacancy costs less by as much.", "Only the neutral defect was calculated, though in a crystal with a gap a charged one may cost less.", "The remaining notes are on the crystal's structure and ground state.", "The gap in r²SCAN is typically 20 to 30% too narrow, by our tests."], "caution": "Some of these results are doubtful; see the notes after them.", "structure": {"cell": {"a": 5.656, "b": 6.08, "c": 5.607}, "sites": [["Ca", "4a", 0, 0, 0], ["O", "4a", 0, 0, 0.468], ["O", "8b", 0.1319, 0.1465, 0.6217]], "relaxed_in": "r²SCAN", "starting_structure": "a calculated one from the Open Quantum Materials Database"}, "values": {"formation_energy_with_its_atom_put_in_its_element_eV": 8.5, "the_same_with_no_atom_moved_eV": 9.15, "element_as": "fcc Ca (space group Fm-3m)", "change_of_net_moment_muB": 2.0}, "ground_state": {"method": "r²SCAN", "program": "dft", "energy_above_hull_meV_per_atom": 89, "magnetic_order": "none"}, "notes_on_the_results": {"notes": ["Relaxing moves the nearest atoms: 9 O by between 1.34 Å inwards and 0.32 Å outwards. That counts only the distance from the site, and the whole move is up to 1.97 Å. The distances that shorten by 0.4 Å or more, to under 3.6 Å, are 1 O–O from 3.42 to 1.23 Å, 1 Ca–O from 2.98 to 2.27 Å, 1 Ca–O from 2.83 to 2.27 Å, 1 Ca–O from 3.67 to 2.98 Å, 1 Ca–O from 3.67 to 3.27 Å, 1 Ca–O from 5.44 to 3.58 Å and 7 more, which may include new bonds. One further O atom moves by 1.0 Å.", "Some of its spins oppose each other, with up to 0.6 μB on one atom. The crystal's gap in r²SCAN is 3.01 eV, and the vacancy leaves 3.0 empty states in it, about 0.8 eV above the valence band, and 1.0 empty states about 0.1 eV above the valence band.", "Many real oxides, nitrides and halides trap a hole on one or two anions beside a cation's vacancy, and a functional without exact exchange tends to spread it. So such a vacancy's empty levels may lie much deeper in the gap, and nothing here shows that it is a shallow acceptor.", "A learned potential (PET-OMat) gave DFT its first guess. It also pushed the atoms around this vacancy to look for other minima, and the lowest that it reached in that way led DFT to the form that counts. Such a search can miss a still lower one. Four further starting structures for DFT had a new bond between two of the vacancy's anions. Those gave no clearly lower form. Also relaxed: the same site from its first guess, 0.15 eV higher (its largest move is O's 0.17 Å)."]}, "run_times": {"this_property": ["The learned potential PET-OMat, relaxations of a supercell with a vacancy (63 atoms, 1 defect position): 73 s on 16 vCPUs (AMD EPYC).", "r²SCAN relaxation in a fixed cell, 13 runs (2×2×2 k-mesh): from 19 s (63 atoms, 5 steps) to 2.8 min (63 atoms, spin-polarised, 12 steps) on 16 vCPUs (Intel Xeon), summing to 12 min.", "r²SCAN single point, 28 runs (63 atoms, spin-polarised): from 22 s (2×2×2 k-mesh) to 2.2 min (3×3×3 k-mesh) on 16 vCPUs (Intel Xeon), summing to 21 min.", "r²SCAN single point, 2 runs (8 atoms): 6 s (64 k-points) and 10 s (216 k-points) on 4 vCPUs (Intel Xeon).", "Together these used 9.4 vCPU-hours.", "Its runs, timed or not, include those on the perfect crystal, but not any shared ones behind its element's energy."]}}